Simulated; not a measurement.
{"formula": "CuHF3", "space_group": "P2_1/c", "property": "electric field gradients and quadrupole couplings", "method": {"name": "r²SCAN+U (U = 3 eV on Cu)", "program": "dft", "known_error": "In our tests on 74 crystals, none a known magnet or with a U, 83 quadrupole couplings lay typically 10% from the measured ones, but small ones can be far off, and in four salts with nearly degenerate d orbitals Fe's Mössbauer splittings were mostly 1.6 to 3 times too large."}, "notes": ["The gradients are for atoms at rest. Vzz is the tensor's principal value of largest size. A coupling is the size of eQVzz/h, for the isotope's tabulated quadrupole moment Q (Stone, IAEA, INDC(NDS)-0833, 2021). A site's number counts its element's sites in the structure's order.", "The gradients are those of the magnetic state, whose order, uneven filling of the orbitals or slight distortion can give a site a gradient or an asymmetry that the structure's symmetry forbids. Where it makes a site's atoms differ, the largest is given. An NQR line leaves out the hyperfine field of that order, which would split it.", "Our tests had no ²H.", "The remaining notes are on the crystal's structure and ground state.", "In our tests on five chlorides and bromides, the gap in r²SCAN with a U was up to 1.5 eV too narrow. We have tested no fluoride, whose gap may be several eV too narrow.", "r²SCAN+U can choose the wrong magnetic order, or give one to a crystal that really has none."], "caution": "Some of these results are doubtful; see the notes after them.", "values": {"sites": {"Cu": {"Vzz_1e21_V_per_m2": -23.0, "asymmetry": 0.07, "Vzz_axis": "at 89° to its shortest bond (to F)", "isotope": "63Cu", "quadrupole_coupling_size_MHz": 122, "highest_NQR_line_MHz": 61.2}, "H": {"Vzz_1e21_V_per_m2": 1.41, "asymmetry": 0.12, "isotope": "2H", "quadrupole_coupling_size_MHz": 0.098, "highest_NQR_line_MHz": 0.076}, "F1": {"Vzz_1e21_V_per_m2": 10.4, "asymmetry": 0.96}, "F2": {"Vzz_1e21_V_per_m2": -9.81, "asymmetry": 0.77}, "F3": {"Vzz_1e21_V_per_m2": 15.9, "asymmetry": 0.58}}}, "structure": {"cell": {"a": 5.361, "b": 5.568, "c": 6.935, "beta": 92.93}, "sites": [["Cu", "4e", 0.1039, 0.242, 0.0958], ["H", "4e", 0.4094, 0.7321, 0.4021], ["F", "4e", 0.0926, 0.1031, 0.3469], ["F", "4e", 0.2248, 0.615, 0.4627], ["F", "4e", 0.4463, 0.1668, 0.6514]], "relaxed_in": "r²SCAN+U (U = 3 eV on Cu)", "starting_structure": "a calculated one from the Alexandria database"}, "ground_state": {"method": "r²SCAN+U", "program": "dft", "energy_above_hull_meV_per_atom": 22, "magnetic_order": "antiferromagnetic"}, "notes_on_the_results": {"notes": ["Among the atoms of Cu, Vzz lies along 2 different directions.", "By Löwdin's projections, Cu's d orbitals hold 9.15 electrons, and dxy + dx²−y² − (dxz + dyz)/2 − dz² is −0.79, with z along the axis of Vzz. These counts move charge from anions to cations, so they compare only between sites with like neighbours, and to about 0.03 electron. A positive imbalance makes Vzz more positive, but uneven p orbitals, which aren't counted, often outweigh it.", "Where the asymmetry is near 1, Vzz's sign and axis say little.", "The remaining notes are on the crystal's structure and ground state.", "The electrons with a U may settle in several states, and this is the lowest that a search found in this cell."]}, "run_times": {"this_property": ["r²SCAN+U single point with electric field gradients (20 atoms, 200 k-points, spin-polarised): 76 s on 16 vCPUs (Intel Xeon).", "r²SCAN+U single point (20 atoms, 200 k-points, spin-polarised): 81 s on 16 vCPUs (Intel Xeon).", "Together these used 42 vCPU-minutes."]}}